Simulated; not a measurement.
{"formula": "Co2MnGe", "space_group": "Fm-3m", "property": "relaxed structure and ground state", "method": {"name": "r²SCAN+rVV10", "program": "dft", "in_general": "The crystal is relaxed with density functional theory in a plane-wave PAW code, using r²SCAN+rVV10, with spin. That is r²SCAN, a meta-GGA functional, with the nonlocal rVV10 term for dispersion forces. DFT starts from a learned potential's guess (PET-MAD or PET-OMat) where that lies near the starting structure, and from the starting structure too where the guess goes far. A few collinear magnetic orders are tried wherever a moment survives, and the relaxation keeps the starting symmetry unless such an order lowers it. All this is at 0 K, for perfectly ordered crystals, without zero-point energy, spin–orbit coupling or a Hubbard U.", "caveats": ["In our tests, without rVV10, r²SCAN made most magnetic metals' net moments too large, a few by over half. A weak moment can be several times too large, and even a large one may not be real.", "r²SCAN puts the magnetic metals Cr, Fe and Co too low in energy beside many of their compounds, so one that has been made can seem unstable, most of all where that element is among its competing phases. In our tests, the formation energies of CoSb, Co₂P, Zr₂Co, HfCo₂, FeGe, FeSi and Cr₃Si lay about 0.1 to 0.2 eV per atom above measured ones, but those of Pt's alloys with Cr or Fe (CrPt₃, FePt, FePt₃ and Fe₃Pt) lay about as far below."]}, "notes": ["r²SCAN puts the magnetic metals Cr, Fe and Co too low in energy beside many of their compounds, so one that has been made can seem unstable, most of all where that element is among its competing phases. In our tests, the formation energies of CoSb, Co₂P, Zr₂Co, HfCo₂, FeGe, FeSi and Cr₃Si lay about 0.1 to 0.2 eV per atom above measured ones, but those of Pt's alloys with Cr or Fe (CrPt₃, FePt, FePt₃ and Fe₃Pt) lay about as far below.", "In our tests, without rVV10, r²SCAN made most magnetic metals' net moments too large, a few by over half. A weak moment can be several times too large, and even a large one may not be real."], "structure": {"cell": {"a": 5.668}, "sites": [["Co", "8c", 0.25, 0.25, 0.25], ["Mn", "4a", 0, 0, 0], ["Ge", "4b", 0.5, 0.5, 0.5]], "relaxed_in": "r²SCAN+rVV10", "starting_structure": "a calculated one from the Materials Project", "before_relaxation": {"space_group": "Fm-3m", "cell": {"a": 5.686}, "sites": [["Co", "8c", 0.25, 0.25, 0.25], ["Mn", "4a", 0, 0, 0], ["Ge", "4b", 0.5, 0.5, 0.5]]}}, "values": {"volume_Å3_per_atom": 11.38, "density_g_per_cm3": 8.95, "formation_energy_eV_per_atom": -0.299, "cohesive_energy_eV_per_atom": 4.67, "band_gap_eV": 0.0, "magnetic_order": "ferromagnetic", "net_spin_moment_μB_per_formula_unit": 5.01, "largest_atomic_spin_moment_μB": 3.15}, "notes_on_the_results": {"notes": ["Relaxed Co₂MnGe: space group Fm-3m, 4 atoms in the primitive cell, 11.38 Å³ per atom, 8.95 g/cm³", "Neighbours: Co has 4 Mn at 2.45 Å, 4 Ge at 2.45 Å and 6 Co at 2.83 Å. Mn has 8 Co at 2.45 Å and 6 Ge at 2.83 Å. Ge has 8 Co at 2.45 Å and 6 Mn at 2.83 Å.", "Formation energy: −0.299 eV per atom, from ferromagnetic fcc Co (space group Fm-3m, lower in r²SCAN+rVV10 than its usual form), antiferromagnetic δ-Mn (space group Im-3m, lower in r²SCAN+rVV10 than its usual form) and Ge (space group Fd-3m).", "Magnetism: ferromagnetic, with a net moment of 5.01 μB per formula unit (μ₀M = 1.284 T). The moments within atomic spheres, whose radii are about 0.4 of each atom's shortest bond and so grow with it, are Co 1.04, Mn 3.15, Ge −0.05 μB.", "This is the lowest state found from eight collinear starts. On the structure relaxed from parallel spins, rougher runs with fewer k-points give the states these energies in meV per Co or Mn atom, by the share of pairs that are opposed: parallel, 0; 1/4 of Co–Mn at 2.45 Å and 1/3 of Co–Co at 2.83 Å, +133; 1/4 of Co–Mn at 2.45 Å and half of Co–Co at 2.83 Å, +166. With each relaxed and with the full k-points, the best other state of short period lies 157 meV per Co or Mn atom higher. An order that turns over less often, as with two layers up and two down, or unevenly, as with one spin in four, lies closer to parallel spins, at +133 meV per Co or Mn atom in the rougher runs, but isn't counted as the best other state. The list leaves out further states, from +194 up.", "Band gap (r²SCAN+rVV10): none, so it is a metal. The density of states at the Fermi level, averaged over about 0.1 eV, is 0.30 per eV per atom. Its spin polarisation is 83%, in favour of the majority spin. It isn't a half-metal: the minority spin has a gap of 1.32 eV, but the Fermi level lies 0.09 eV below it."]}, "run_times": {"this_calculation": ["r²SCAN+rVV10 single point, 6 runs (spin-polarised): from 3 s (4 atoms, 9×9×9 k-mesh, light settings) to 42 s (8 atoms, 432 k-points, light settings) on 4 vCPUs, summing to 77 s.", "r²SCAN+rVV10 single point, 2 runs (spin-polarised): 6 s (8 atoms, 864 k-points) and 7 s (16 atoms, 216 k-points, light settings) on 16 vCPUs (AMD EPYC).", "r²SCAN+rVV10 relaxation (4 atoms, 9×9×9 k-mesh, spin-polarised, 5 steps): 5 s on 4 vCPUs (AMD EPYC).", "r²SCAN+rVV10 relaxation, 3 runs (spin-polarised): from 7 s (8 atoms, 500 k-points, 5 steps) to 9 s (8 atoms, 392 k-points, 8 steps) on 16 vCPUs, summing to 25 s.", "r²SCAN+rVV10 single point, 3 runs (spin-polarised, light settings): from 6 s (4 atoms, 9×9×9 k-mesh) to 56 s (8 atoms, 432 k-points) on 4 vCPUs (AMD EPYC), summing to 89 s.", "r²SCAN+rVV10 single point with band energies, 2 runs (4 atoms, 17×17×17 k-mesh, spin-polarised): 27 s (bands at 5 k-points) and 43 s (bands at 145 k-points) on 4 vCPUs (Intel Xeon).", "Together these used 26 vCPU-minutes."]}}